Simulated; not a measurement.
{"formula": "KCaCuH4", "space_group": "P2_1/m", "property": "Bader charges", "method": {"name": "r²SCAN, with Bader's analysis of the density", "program": "our DFT code", "known_error": "In our tests on over 100 crystals, our DFT code's and VASP's mean charges of an element differed by 0.01 e in the median, and by about 0.3 e at most, in perchlorates, where our DFT code's match a calculation with all the electrons."}, "notes": ["A Bader charge is not an oxidation state: in a salt it's usually smaller, and in an alloy it also counts how the atoms share the space.", "Our own script averages the atoms' charges, and gives any maximum of the density on a bond between two like atoms of a non-metal or metalloid to those atoms.", "The remaining notes are on the crystal's structure and ground state.", "The gap in r²SCAN is typically 20 to 30% too narrow, by our tests."], "values": {"mean_charges_e": {"K": 0.81, "Ca": 1.48, "Cu": 0.02, "H": -0.58}, "mean_basin_volumes_Å3": {"K": 23.1, "Ca": 13.8, "Cu": 17.0, "H": 11.9}}, "structure": {"cell": {"a": 5.214, "b": 5.3, "c": 7.406, "beta": 97.08}, "sites": [["K", "2e", 0.2386, 0.25, 0.3994], ["Ca", "2e", 0.7194, 0.25, 0.9801], ["Cu", "2e", 0.2002, 0.25, 0.8153], ["H", "2e", 0.1888, 0.25, 0.033], ["H", "2e", 0.9155, 0.25, 0.7058], ["H", "4f", 0.3814, 0.0119, 0.7792]], "relaxed_in": "r²SCAN", "starting_structure": "a calculated one from the Alexandria database"}, "ground_state": {"method": "r²SCAN", "program": "our DFT code", "energy_above_hull_meV_per_atom": 0, "magnetic_order": "none"}, "run_times": {"this_property": ["Our DFT code, r²SCAN single point with Bader charges (14 atoms, 200 k-points): 42 s on 4 vCPUs (Intel Xeon)."]}}